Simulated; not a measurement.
{"formula": "SrNi2AsN", "space_group": "Cmcm", "property": "plasma frequency and Fermi velocity", "method": {"name": "r²SCAN", "program": "The DFT code and BoltzTraP2 26.3.1", "known_error": "In our tests on 28 metals, its plasma frequencies missed the measured ones by 13% in the median and were mostly too high, most of all in the magnets Fe and FeSn, at 1.7 and 2.6 times the measured."}, "notes": ["BoltzTraP2 interpolated the bands from 1435 irreducible k-points. The sums over the Fermi surface are at 300 K, without spin–orbit coupling. The plasma frequency is Drude's, unscreened. All electrons are taken to have one mean free path λ, which isn't calculated. Correlations that make electrons heavier are left out.", "These are the figures of the magnetic order that is given, and can change much with that order.", "The remaining notes are on the crystal's structure and ground state.", "r²SCAN can give a metal moments that are too large, or that the real one lacks, and can choose the wrong order."], "caution": "The crystal's structure or ground state is in some doubt; see the notes after the results.", "structure": {"cell": {"a": 3.873, "b": 11.157, "c": 6.847}, "sites": [["Sr", "4c", 0, 0.4558, 0.25], ["Ni", "8f", 0, 0.1592, 0.0565], ["As", "4c", 0, 0.7304, 0.25], ["N", "4a", 0, 0, 0]], "relaxed_in": "r²SCAN", "starting_structure": "a calculated one from the Alexandria database"}, "values": {"plasma_frequency_eV": 2.17, "rms_fermi_velocity_1e5_m_per_s": 2.45, "resistivity_times_mean_free_path_1e-16_ohm_m2": 28.1, "lowest_plasma_frequency_eV": 1.6, "highest_plasma_frequency_eV": 2.87, "resistivity_times_mean_free_path_along_best_axis_1e-16_ohm_m2": 17.8, "resistivity_times_mean_free_path_along_worst_axis_1e-16_ohm_m2": 45.7}, "ground_state": {"method": "r²SCAN", "program": "dft", "energy_above_hull_meV_per_atom": 71, "magnetic_order": "antiferromagnetic"}, "notes_on_the_results": {"notes": ["The plasma frequency is 2.87 eV along b, 1.82 along c and 1.60 along a, with a root mean square of 2.17. On their own k-mesh, these sums have 0.45 states per eV and atom at the Fermi level.", "The resistivity times λ is 17.8 × 10⁻¹⁶ Ω m² along b, 34.6 along c and 45.7 along a, with a harmonic mean of 28.1.", "The remaining notes are on the crystal's structure and ground state.", "In its magnetic order, a distortion shifts atoms by up to 0.01 Å, which is averaged out in the structure that is given."]}, "run_times": {"this_property": ["r²SCAN single point with band energies, 11 runs (20 atoms, 400 k-points, spin-polarised): from 61 s (bands at 87 k-points) to 2.4 min (bands at 359 k-points) on 16 vCPUs, summing to 21 min.", "BoltzTraP2, band interpolation and Boltzmann transport, 4 runs (20 atoms, 20 bands): from 5 s (87 irreducible k-points) to 11 s (1,435 irreducible k-points) on 4 vCPUs, summing to 26 s.", "Together these used 5.6 vCPU-hours."]}}